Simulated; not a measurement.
{"formula": "RhAu2In2Bi2", "space_group": "C2/m", "property": "Mössbauer parameters", "of": {"nucleus": "197Au"}, "method": {"name": "r²SCAN", "program": "dft", "known_error": "Those of linear gold(I) were 11 to 38% too small, and those of square-planar gold(III) up to 1.9 mm/s off, most of all where the measured one is near zero."}, "notes": ["Spin–orbit coupling is left out, which can move the gradients at and beside Au, In and Bi. In our tests it moved some heavy elements' by next to nothing, and Bi's in Bi₂Se₃ by over half.", "The line was fitted to shifts from −1.47 to +2.45 mm/s, so one outside that range may be further off."], "values": {"sites": {"Au": {"isomer_shift_mm_per_s": null, "quadrupole_splitting_mm_per_s": -2.42, "Vzz_1e21_V_per_m2": -22.2, "asymmetry": 0.43, "Vzz_axis": "towards a neighbouring Rh"}}}, "structure": {"cell": {"a": 13.425, "b": 4.223, "c": 6.884, "beta": 120.86}, "sites": [["Rh", "2a", 0, 0, 0], ["Au", "4i", 0.2494, 0, 0.2438], ["In", "4i", 0.3864, 0, 0.0437], ["Bi", "4i", 0.1066, 0, 0.4627]], "relaxed_in": "r²SCAN", "starting_structure": "a calculated one from the Alexandria database"}, "ground_state": {"method": "r²SCAN", "program": "dft", "energy_above_hull_meV_per_atom": 46, "magnetic_order": "none"}, "notes_on_the_results": {"notes": ["The parameters are for atoms at rest. Velocities are for the γ ray of 77.3 keV. The splitting has the sign of eQVzz, for the ground level's tabulated quadrupole moment Q of +547 mb (Stone, IAEA, INDC(NDS)-0833, 2021).", "At Au the isomer shift comes out as +3.48 mm/s.", "By Löwdin's projections in the DFT code, Au's d orbitals hold 9.63 electrons, and dxy + dx²−y² − (dxz + dyz)/2 − dz² is +0.02, with z along the axis of Vzz. These counts move charge from anions to cations, so they compare only between sites with like neighbours, and to about 0.03 electron. A positive imbalance makes Vzz more positive, but uneven p orbitals, which aren't counted, often outweigh it.", "The isomer shift is against a source in Pt, from the density at the nucleus by a straight line that is fitted to the measured shifts of 12 sites. It misses those by nearly a fifth of their range, so the shift isn't given as a value."]}, "run_times": {"this_property": ["r²SCAN single point with electric field gradients (7 atoms, 2,400 k-points): 57 s on 16 vCPUs (Intel Xeon).", "r²SCAN single point with electric field gradients on a coarser k-mesh as a check (7 atoms, 1,250 k-points): 1.8 min on 4 vCPUs (Intel Xeon).", "r²SCAN single point (7 atoms, 560 k-points): 15 s on 16 vCPUs (AMD EPYC).", "Together these used 26 vCPU-minutes."]}}